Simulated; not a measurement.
{"formula": "La3BiS2", "space_group": "P-3m1", "property": "plasma frequency and Fermi velocity", "method": {"name": "r²SCAN+rVV10", "program": "The DFT code and BoltzTraP2 26.3.1", "known_error": "In our tests on 28 metals, its plasma frequencies missed the measured ones by 13% in the median and were mostly too high, most of all in the magnets Fe and FeSn, at 1.7 and 2.6 times the measured."}, "notes": ["BoltzTraP2 interpolated the bands from 2234 irreducible k-points. The sums over the Fermi surface are at 300 K, without spin–orbit coupling. The plasma frequency is Drude's, unscreened. All electrons are taken to have one mean free path λ, which isn't calculated. Correlations that make electrons heavier are left out."], "structure": {"cell": {"a": 4.334, "c": 10.56}, "sites": [["La", "1a", 0, 0, 0], ["La", "2d", "1/3", "2/3", 0.3061], ["Bi", "1b", 0, 0, 0.5], ["S", "2d", "1/3", "2/3", 0.8464]], "relaxed_in": "r²SCAN+rVV10", "starting_structure": "a calculated one from the Open Quantum Materials Database"}, "values": {"plasma_frequency_eV": 2.87, "rms_fermi_velocity_1e5_m_per_s": 4.54, "resistivity_times_mean_free_path_1e-16_ohm_m2": 29.1, "lowest_plasma_frequency_eV": 2.19, "highest_plasma_frequency_eV": 3.16, "resistivity_times_mean_free_path_along_best_axis_1e-16_ohm_m2": 23.9, "resistivity_times_mean_free_path_along_worst_axis_1e-16_ohm_m2": 51.4}, "ground_state": {"method": "r²SCAN+rVV10", "program": "dft", "energy_above_hull_meV_per_atom": 58, "magnetic_order": "none"}, "notes_on_the_results": {"notes": ["The plasma frequency is 3.16 eV in the ab plane and 2.19 along c, with a root mean square of 2.87. On their own k-mesh, these sums have 0.44 states per eV and atom at the Fermi level.", "The resistivity times λ is 23.9 × 10⁻¹⁶ Ω m² in the ab plane and 51.4 along c, with a harmonic mean of 29.1."]}, "run_times": {"this_property": ["r²SCAN+rVV10 single point with band energies (6 atoms, 243 k-points, bands at 60 k-points): 13 s on 4 vCPUs (AMD EPYC).", "r²SCAN+rVV10 single point with band energies, 8 runs (6 atoms, 243 k-points): from 7 s (bands at 119 k-points) to 27 s (bands at 2,234 k-points) on 16 vCPUs (AMD EPYC), summing to 1.7 min.", "BoltzTraP2, band interpolation and Boltzmann transport, 5 runs (6 atoms, 3 bands): from 4 s (60 irreducible k-points) to 32 s (2,234 irreducible k-points) on 4 vCPUs (Intel Xeon), summing to 54 s.", "Together these used 31 vCPU-minutes."]}}